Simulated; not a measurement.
{"formula": "CaTi4O8", "space_group": "P-1", "property": "refractive index and optical absorption", "method": {"name": "r²SCAN+U by independent particles, moved to HSE06's gap, without excitons, local fields, phonons or spin–orbit coupling", "program": "dft", "known_error": "We have no test on magnets, and in our tests on 54 other crystals with direct gaps over 1.2 eV, it missed the refractive index measured below the gap by 3% on average."}, "notes": ["In a magnet one shift for all transitions is crude, and those within an ion's own shell, which colour many such crystals, are missing.", "HSE06 can hold up moments and open a false gap in a compound that is really a metal, as many with one d electron or a mixed valence are.", "The onsets share the error of HSE06's gap. In our tests on seven magnetic oxides of Ti or V, HSE06's gap was 0.9 to 2.2 eV wider than the measured one.", "Coordinates of k are in the reciprocal axes of the conventional cell.", "The remaining notes are on the crystal's structure and ground state.", "r²SCAN+U can choose the wrong magnetic order, or give one to a crystal that really has none.", "A U can give moments to a compound with one d electron that really has none, as it does the metal SrVO₃, and VO₂, whose ions really pair.", "With a U, an order of the d orbitals can distort a crystal far more than it really does."], "structure": {"cell": {"a": 5.997, "b": 6.018, "c": 6.263, "alpha": 61.53, "beta": 77.96, "gamma": 60.61}, "sites": [["Ca", "1a", 0, 0, 0], ["Ti", "2i", 0.0105, 0.7138, 0.5636], ["Ti", "2i", 0.4983, 0.2478, 0.5059], ["O", "2i", 0.1543, 0.3153, 0.695], ["O", "2i", 0.1563, 0.8399, 0.6918], ["O", "2i", 0.303, 0.6902, 0.3324], ["O", "2i", 0.32, 0.1929, 0.3149]], "relaxed_in": "r²SCAN+U (U = 1.4 eV on Ti)", "starting_structure": "a calculated one from the Alexandria database"}, "values": {"refractive_index_at_long_wavelengths": 2.09, "electronic_permittivity": 4.36, "refractive_index_at_589_nm": 2.26, "refractive_index_at_589_nm_by_polarisation": {"nearly perpendicular to the ab plane": 1.87, "at 21° from b": 2.17, "at 50° from a": 2.68}, "birefringence_at_long_wavelengths": 0.421, "birefringence_at_589_nm": 0.816, "abbe_number": null, "onset_of_direct_absorption_at_1_per_μm_eV": 1.76, "onset_above_band_gap_eV": 0.15, "onset_of_direct_absorption_at_10_per_μm_eV": 2.34, "direct_absorption_at_589_nm_per_μm": 8.0, "efficiency_of_an_ideal_solar_cell_0.5_μm_thick_by_direct_absorption_percent": 23.6}, "ground_state": {"method": "r²SCAN+U", "program": "dft", "energy_above_hull_meV_per_atom": 76, "magnetic_order": "antiferromagnetic"}, "notes_on_the_results": {"notes": ["Every transition is moved up by 0.76 eV, which makes the least direct gap 1.70 eV, as in HSE06. The band gap in HSE06 is 1.61 eV, and without phonons nothing is absorbed between the two.", "The transition across r²SCAN+U's least direct gap, at the zone-boundary point k = (0.5, 0, 0), is weak: its Kane energy 2|p|²/m is 0.01 eV, as a mean over polarisations. No transition at that point up to 3.0 eV higher has a mean Kane energy of 1 eV.", "Some polarisation reaches 1 per μm at 1.72 eV, and at 2.37 eV all of them do, a spread of 0.64 eV. The first polarisation lies at 11° from a and the last nearly perpendicular to the ab plane, 84° apart.", "Up to 9 eV, the mean ε₂, smoothed, has peaks of 2.5 at 2.5 eV, 4.7 at 5.6 eV and 7.5 at 8.5 eV.", "Light of 589 nm lies above the direct gap, so the index there is the real part of a complex one, which we haven't tested and which can change fast with the wavelength. The mean index doesn't rise from 656 nm to 486, where it is 2.32 and 1.71, so it has no Abbe number.", "Sunlight (AM1.5G) offers 25.2 mA/cm² above the band gap of 1.61 eV, of which a film 500 nm thick on a mirror, with no reflection at its front, absorbs 19.7 by direct transitions. With only the radiative loss of a perfect absorber with that gap, a film's efficiency would be 23.6%.", "The remaining notes are on the crystal's structure and ground state.", "The crystal's relaxation began in space group C2/m with 13 atoms in the primitive cell, and didn't keep that symmetry.", "Against the structure on which the magnetic orders were first compared, the lowest one's relaxation shifts atoms by up to 0.07 Å."]}, "run_times": {"this_property": ["HSE06 single point with band energies (13 atoms, 48 k-points, bands at 5 k-points, spin-polarised): 59 s on 16 vCPUs (AMD EPYC).", "r²SCAN+U single point with independent-particle optics, 2 runs (13 atoms, 216 k-points, spin-polarised): 1.7 min (1 k-point for the optics, 43 empty bands) and 23 min (64 empty bands) on 16 vCPUs (Intel Xeon).", "Together these used 6.8 vCPU-hours."]}}